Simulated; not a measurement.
{"formula": "CaZnOSe", "space_group": "P6_3mc", "property": "Raman spectrum", "method": {"name": "harmonic modes at Γ, from force constants, Born charges and Raman tensors by perturbation theory in r²SCAN, with Placzek's formula for a powder's areas at 532 nm and 300 K, off resonance", "program": "The DFT code, with our own scripts for the modes, their symmetries and their areas", "known_error": "In our tests on 40 insulators, half of 110 measured Raman lines were met within 1.4%, and nine in ten within 7%; the line of largest area was the one that is measured strongest in 8 of 10 crystals (whose spectra we took from memory), and no efficiency was set against a measured one."}, "notes": ["Strongest means of largest area. Widths aren't calculated, and a narrow line may stand taller.", "Only a few kinds of bond are examined in naming a mode's motion, so it may also stretch others.", "Polar modes are given at their transverse frequencies, with only the Raman area that is scattered within about 15 cm⁻¹ of those. Their longitudinal and oblique waves scatter at other frequencies, and are left out of the lines, the total and the shares.", "Stability away from Γ wasn't calculated.", "The remaining notes are on the crystal's structure and ground state.", "The gap in r²SCAN is typically 20 to 30% too narrow, by our tests."], "caution": "Some of these results are doubtful; see the notes after them.", "values": {"lines_allowed_by_symmetry": 10, "strongest_line_cm-1": 111, "strongest_line_percent_of_area": 24, "strongest_line_efficiency_1e-9_per_cm_per_sr": 76, "total_efficiency_1e-9_per_cm_per_sr": 320, "lines": [{"frequency_cm-1": 56, "symmetry": "E2", "area_percent_of_strongest": 39, "kinetic_energy_and_motion": "Se 47%, Zn 43%"}, {"frequency_cm-1": 95, "symmetry": "E2", "area_percent_of_strongest": 55, "kinetic_energy_and_motion": "Ca 71%, O 19%"}, {"frequency_cm-1": 111, "symmetry": "E1", "area_percent_of_strongest": 100, "kinetic_energy_and_motion": "Ca 57%"}, {"frequency_cm-1": 151, "symmetry": "A1", "area_percent_of_strongest": 77, "kinetic_energy_and_motion": "Ca 52%, Se 46%"}, {"frequency_cm-1": 186, "symmetry": "E1", "area_percent_of_strongest": 23, "kinetic_energy_and_motion": "Zn 53%, Se 47%; stretches Zn–Se"}, {"frequency_cm-1": 186, "symmetry": "E2", "area_percent_of_strongest": 46, "kinetic_energy_and_motion": "Zn 53%, Se 47%; stretches Zn–Se"}, {"frequency_cm-1": 227, "symmetry": "A1", "area_percent_of_strongest": 47, "kinetic_energy_and_motion": "Zn 52%, Ca 28%; shifts ZnO groups"}, {"frequency_cm-1": 336, "symmetry": "E1", "area_percent_of_strongest": 12, "kinetic_energy_and_motion": "O 77%, Ca 22%; turns ZnO groups"}, {"frequency_cm-1": 338, "symmetry": "E2", "area_percent_of_strongest": 11, "kinetic_energy_and_motion": "O 78%, Ca 22%; turns ZnO groups"}, {"frequency_cm-1": 526, "symmetry": "A1", "area_percent_of_strongest": 14, "kinetic_energy_and_motion": "O 87%; stretches Zn–O"}], "optical_modes_by_where_symmetry_allows_them": {"Raman": "4E2", "Raman and infrared": "3A1 + 3E1", "neither Raman nor infrared": "4B1"}, "mean_electronic_permittivity": 4.89}, "structure": {"cell": {"a": 3.862, "c": 11.58}, "sites": [["Ca", "2b", "1/3", "2/3", 0], ["Zn", "2a", 0, 0, 0.2161], ["O", "2a", 0, 0, 0.0522], ["Se", "2b", "1/3", "2/3", 0.3035]], "relaxed_in": "r²SCAN", "starting_structure": "a calculated one, made by putting other elements into a structure from the Materials Project or the Crystallography Open Database and relaxing it with the learned potential PET-OMat"}, "ground_state": {"method": "r²SCAN", "program": "dft", "energy_above_hull_meV_per_atom": 24, "magnetic_order": "none"}, "notes_on_the_results": {"notes": ["The line at 151 cm⁻¹ is 77% as strong as the strongest, so the calculation's error could make them change places.", "With a least direct gap of only 2.73 eV in r²SCAN, the Raman strengths are rough, and in our test a gap of 1.2 eV gave ZnO the wrong strongest line. They grow fast as a gap narrows, so any error in the gap shows in them, and a laser of 2.33 eV that is near the real gap, or above it, gives other strengths, by resonance."]}, "run_times": {"this_property": ["r²SCAN DFPT Γ-point phonons, permittivity and Born charges with their ground state (8 atoms, 147 k-points, further k-points of its own for the field's response): 30 s on 16 vCPUs (AMD EPYC).", "r²SCAN DFPT Raman tensors and χ⁽²⁾ with their ground state (8 atoms, 72 k-points, 484-point k-mesh for the density and further k-points of its own for the field's response): 95 s on 16 vCPUs (AMD EPYC).", "Together these used 33 vCPU-minutes."]}}